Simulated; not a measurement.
{"formula": "V6GeSi", "space_group": "Pm-3", "property": "electric field gradients and quadrupole couplings", "method": {"name": "r²SCAN", "program": "dft", "known_error": "In our tests on 74 crystals, none a known magnet or with a U, 83 quadrupole couplings lay typically 10% from the measured ones, but small ones can be far off, and in four salts with nearly degenerate d orbitals Fe's Mössbauer splittings were mostly 1.6 to 3 times too large."}, "notes": ["The gradients are for atoms at rest. Vzz is the tensor's principal value of largest size. A coupling is the size of eQVzz/h, for the isotope's tabulated quadrupole moment Q (Stone, IAEA, INDC(NDS)-0833, 2021).", "The gradients are those of the magnetic state, whose order, uneven filling of the orbitals or slight distortion can give a site a gradient or an asymmetry that the structure's symmetry forbids. Where it makes a site's atoms differ, the largest is given. An NQR line leaves out the hyperfine field of that order, which would split it."], "caution": "Some of these results are doubtful; see the notes after them.", "structure": {"cell": {"a": 4.706}, "sites": [["V", "6f", 0.2561, 0, 0.5], ["Ge", "1a", 0, 0, 0], ["Si", "1b", 0.5, 0.5, 0.5]], "relaxed_in": "r²SCAN", "starting_structure": "a calculated one from the Materials Project"}, "values": {"sites": {"V": {"Vzz_1e21_V_per_m2": 2.11, "asymmetry": 0.99, "isotope": "51V", "quadrupole_coupling_size_MHz": 2.66, "highest_NQR_line_MHz": 0.51}, "Ge": {"Vzz_1e21_V_per_m2": 0.0}, "Si": {"Vzz_1e21_V_per_m2": 0.0}}}, "ground_state": {"method": "r²SCAN", "program": "dft", "energy_above_hull_meV_per_atom": 0, "magnetic_order": "ferromagnetic", "kind_of_order_is_decided_in_this_method": false}, "notes_on_the_results": {"notes": ["By Löwdin's projections, V's d orbitals hold 4.06 electrons, and dxy + dx²−y² − (dxz + dyz)/2 − dz² is −0.11, with z along the axis of Vzz. These counts move charge from anions to cations, so they compare only between sites with like neighbours, and to about 0.03 electron. A positive imbalance makes Vzz more positive, but uneven p orbitals, which aren't counted, often outweigh it.", "Where the asymmetry is near 1, Vzz's sign and axis say little.", "The remaining notes are on the crystal's structure and ground state.", "The magnetic order is undecided, since the lowest states are too close to rank with confidence. DFT often gives a metal weak moments that the real one lacks, so this one's may not be real."]}, "run_times": {"this_property": ["r²SCAN single point with electric field gradients, 2 runs (8 atoms, spin-polarised): 21 s (2,000 k-points) and 39 s (4,000 k-points) on 16 vCPUs (AMD EPYC).", "r²SCAN single point (8 atoms, 864 k-points, spin-polarised): 46 s on 4 vCPUs (AMD EPYC).", "Together these used 19 vCPU-minutes."]}}